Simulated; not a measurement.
{"formula": "TaIrCuGa", "space_group": "F-43m", "property": "orbital make-up of the electronic states", "method": {"name": "r²SCAN, with Löwdin's projections of the states", "program": "our DFT code", "known_error": "In our tests on 61 crystals, our DFT code and VASP agreed within 0.05 eV on a centre and 1 point on a share nine times in ten, but another choice of orbitals often changes a share by 10 to 60% of itself, and typically moves a centre by 0.1 eV, or by 0.3 for an early metal's d and 0.7 for a metal's p."}, "notes": ["Our DFT code projects the states on free atoms' orbitals, made orthogonal by Löwdin's method, and our own script averages over energy, so counts and shares are approximate.", "A shell's centre is the mean energy of the middle 80% of its filled states, over all its element's atoms, and its marks are the means around their 10% and 90% points. Its count includes its share of the bonds, so a formally empty shell has one too.", "Energies are from the valence-band top, and states are counted down to −12 eV, or −17 for Ta 5d, Ga 4s and Ga 4p. A shell may have gaps between its marks, so its centre is a mean and needn't be a level. Weight in a distant band can pull a mark far out, and the centre too.", "The shares of the highest filled and the lowest empty state are means over any states that are degenerate with them. Those within 0.3 eV can differ, since a flatter band nearby can outweigh that state.", "The rest of the states lies in shells that aren't named, such as most elements' outer s, or in no orbital, as between the atoms. Most metals' empty p shells aren't projected on, so their neighbours' counts and shares take in part of that weight.", "These states are calculated without spin–orbit coupling, which would split Ir 5d and Ta 5d.", "The remaining notes are on the crystal's structure and ground state.", "In an intermetallic compound, boride, carbide or silicide of a transition metal, the gap in r²SCAN can be too wide as well as too narrow."], "values": {"filled_shells": {"Ta 5d": {"electrons_per_atom": 4.0, "centre_eV": -3.15, "lower_mark_eV": -6.3, "upper_mark_eV": -0.4}, "Ir 5d": {"electrons_per_atom": 7.9, "centre_eV": -3.56, "lower_mark_eV": -5.6, "upper_mark_eV": -1.5}, "Cu 3d": {"electrons_per_atom": 9.7, "centre_eV": -3.33, "lower_mark_eV": -4.6, "upper_mark_eV": -1.8}, "Ga 4s": {"electrons_per_atom": 1.1, "centre_eV": -7.89, "lower_mark_eV": -9.8, "upper_mark_eV": -2.8}, "Ga 4p": {"electrons_per_atom": 2.6, "centre_eV": -4.07, "lower_mark_eV": -7.0, "upper_mark_eV": -0.7}}, "shares_within_0.3_eV_of_the_valence_band_top_percent": {"Ta 5d": 47, "Ir 5d": 17, "Cu 3d": 17, "Ga 4p": 14, "Ga 4s": 1, "the rest": 5}, "shares_within_0.3_eV_of_the_conduction_band_bottom_percent": {"Ir 5d": 43, "Ta 5d": 35, "Ga 4p": 8, "Ga 4s": 2, "the rest": 12}, "shares_of_the_highest_filled_state_percent": {"Ta 5d": 40, "Ir 5d": 31, "Ga 4p": 14, "Cu 3d": 10, "the rest": 4}, "shares_of_the_lowest_empty_state_percent": {"Ir 5d": 61, "Ta 5d": 21, "Ga 4p": 5, "the rest": 13}}, "structure": {"cell": {"a": 6.154}, "sites": [["Ta", "4a", 0, 0, 0], ["Ir", "4c", 0.25, 0.25, 0.25], ["Cu", "4d", 0.75, 0.75, 0.75], ["Ga", "4b", 0.5, 0.5, 0.5]], "relaxed_in": "r²SCAN", "starting_structure": "a calculated one from the Open Quantum Materials Database"}, "ground_state": {"method": "r²SCAN", "program": "our DFT code", "energy_above_hull_meV_per_atom": 78, "magnetic_order": "none"}, "run_times": {"this_property": ["Our DFT code, r²SCAN single point with density of states (4 atoms, 8×8×8 k-mesh, 16×16×16 k-mesh for the density of states): 14 s on 4 vCPUs (AMD EPYC)."]}}